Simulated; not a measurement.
{"step": "CH3OH* → CH2OH* + H*", "face": "IrAl(110)", "about": "Part of a network of reactions for the thermal atomic layer deposition of IrAl on itself. The slab was cut from the crystal at rev-vdW-DF2's lattice (a = 3.006 Å), and is 6.5 Å thick, with its lowest 50% of atoms held and Al and Ir outermost. In rev-vdW-DF2 it had the lowest surface energy, by only 1 to 3%, of 8 endings of 5 low-index faces that aren't polar, each in its smallest cell, at chemical potentials midway between those of the film's equilibria with its two neighbouring solids. In rev-vdW-DF2's tests of this slab with Cl, CO and an adatom, a finer k-mesh than the energies' moved an energy of adsorption by up to 0.04 eV (2.2%), a wider cell (where the site was the same) by 0.02 eV (1.0%), and more held layers by 0.08 eV (4.1%), where the percentages are of those energies' mean size.", "method": "Plane-wave PAW DFT in our DFT code. rev-vdW-DF2 made the structures and vibrations, from starts that learned potentials proposed, and r²SCAN+rVV10, optB88-vdW and RPBE are single points on those structures. optB88-vdW is close kin to rev-vdW-DF2, so their agreement shows little, and RPBE has no dispersion, so it binds large fragments too weakly. A star marks what is adsorbed. Each fragment is alone in its cell on a clean face, where a film that grows is crowded and rough. Energies are electronic, with no zero-point energy unless they say so. The slab is Al32Ir32, with its lowest 32 atoms held, in a cell of 1.02 nm² by 22.5 Å, with a dipole correction. Its k-mesh is 2×2 shifted for structures and 3×3 for energies, which are extrapolated from a Gaussian smearing of 0.2 eV. Each energy had a search for lower electronic states. rev-vdW-DF2's also tested for a magnet, and the other methods have spin only where it found one. Wavenumbers are with the slab held still, so by the reduced mass the stretch of a bond to one of its atoms is too low, by up to about half where that atom is much the lighter. Reactants and products are each at their lowest found, and apart, from runs that aren't among those timed here. Free molecules and solids were relaxed in rev-vdW-DF2 too, in cells and meshes of their own, and each method has one cutoff for them and the slab. Atoms count as bonded within 1.22 times the sum of their covalent radii plus 0.1 Å, and hollows of different stacking aren't told apart.", "search": "The learned potential PET-MAD began 18 scans and 40 guesses with the bonds half made, and refined the lowest, which it also tried at 24 other places. Another learned potential climbed from 32 copies of the lowest tops. DFT tried 3 of the lowest paths, and a lower one may exist. Moves between sites and conformers are taken to be faster than the step. One calculator jumped between all these structures, which is the likely cause of any warning on its trajectory's energy.", "known_errors": ["Against 15 barriers of small molecules on Ru, Rh, Ir and NiAl, derived from measurements (three are those of functionals that match molecular beams, one of them RPBE), the mean absolute error was 0.41 eV (46% of the mean size) in rev-vdW-DF2, 0.50 (55%) in r²SCAN+rVV10, 0.35 (39%) in optB88-vdW and 0.16 (18%) in RPBE. On average rev-vdW-DF2 put the 7 from the gas 0.56 eV (77%) too low, the 5 splittings on the surface 0.29 eV (31%) too low and the 3 recombinations 0.28 eV (22%) too high. In rev-vdW-DF2, 29 differences between them of over 0.2 eV (0.87 on average) were 58% off, and 86% had the right sign. So rev-vdW-DF2 missed our pass mark (0.2 eV and 25%, with differences under 50% off and 85% right in sign). RPBE met it. Trends between faces are barely tested. No measured case had a halogen, a precursor or a large ligand, or was on Mo or a silicide.", "A random 162 steps were searched again on PET-MAD alone, about three times as hard and from another seed. In rev-vdW-DF2 its top was over 0.1 eV lower (about 14% of a typical barrier) in 24, and that much higher in 11. Only 10 of the lower ones were converged saddles that lead to the products, and those were at most 0.5 eV lower.", "As a test of the program alone, VASP made r²SCAN+rVV10 single points on the same structures for 1099 steps of smaller fragments without spin. Its barriers differed from our DFT code's by a mean 0.004 eV (0.6% of their mean size), and by at most 0.03."], "outcome": "The top is a saddle that was converged on DFT's forces, with a negative curvature along its mode. DFT relaxations from its two sides gave the structures before and after it. Those could stop at 0.05 eV/Å, so either may be a shelf and no true minimum.", "top_above_the_reactants_eV": {"rev-vdW-DF2": 0.83, "r²SCAN+rVV10": 0.74, "optB88-vdW": 0.97, "RPBE": 1.01, "range": "0.27 eV, 30% of their mean size (0.23 eV without RPBE)"}, "top_above_the_free_molecule_eV": {"rev-vdW-DF2": 0.05, "r²SCAN+rVV10": -0.12, "optB88-vdW": 0.14, "RPBE": 0.76, "range": "0.88 eV, 329% of their mean size (0.26 eV without RPBE)", "signs": "differ"}, "reaction_energy_eV": {"rev-vdW-DF2": -0.3, "r²SCAN+rVV10": -0.43, "optB88-vdW": -0.21, "RPBE": -0.08, "range": "0.35 eV, 137% of their mean size (0.22 eV without RPBE)", "signs": "agree"}, "rates": {"about": "By transition-state theory, at kT/h over the highest in free energy of the top and the two sides, with no tunnelling, diffusion or count of equivalent paths. Where two fragments meet, a constant is per site, and is to be multiplied by both coverages. The adsorbate's atoms vibrate harmonically on a rigid slab, with imaginary modes and those under 50 cm⁻¹ raised to that, which understates the entropy of what is loosely bound.", "°C": [200, 300, 400], "forward": {"rev-vdW-DF2_zero_point_change_to_the_top_eV": -0.14, "rev-vdW-DF2_prefactor_over_the_top_at_300_°C_per_s": "5.0e+11", "log10_rate_constant_per_s": {"rev-vdW-DF2": [4.4, 5.7, 6.6], "r²SCAN+rVV10": [5.3, 6.4, 7.2], "optB88-vdW": [2.9, 4.4, 5.5], "RPBE": [2.4, 4.0, 5.2], "range": [2.9, 2.4, 2.0], "range_without_RPBE": [2.4, 2.0, 1.7]}}, "backward": {"rev-vdW-DF2_zero_point_change_to_the_top_eV": -0.01, "rev-vdW-DF2_prefactor_over_the_top_at_300_°C_per_s": "3.2e+12", "log10_rate_constant_per_s": {"rev-vdW-DF2": [0.5, 2.6, 4.1], "r²SCAN+rVV10": [0.1, 2.3, 3.8], "optB88-vdW": [0.0, 2.2, 3.7], "RPBE": [0.9, 2.9, 4.4], "range": [0.9, 0.7, 0.7], "range_without_RPBE": [0.5, 0.4, 0.4]}}, "from_the_gas": {"about": "Of an ideal gas that is trapped at every collision, and then either leaves or takes this step, on 15 sites a nm².", "collisions_per_site_and_s_at_10_Pa": [14000.0, 13000.0, 12000.0], "log10_chance_per_collision": {"rev-vdW-DF2": [-4.2, -4.1, -4.0], "r²SCAN+rVV10": [-2.3, -2.6, -2.8], "optB88-vdW": [-5.1, -4.9, -4.7], "RPBE": [-11.7, -10.4, -9.4], "range": [9.4, 7.8, 6.6], "range_without_RPBE": [2.8, 2.3, 1.9]}}}, "in_rev-vdW-DF2": {"apart": {"CH3OH*": "O to 1 Al", "CH2OH*": "C to 1 Ir; O to 1 Al", "H*": "H to 1 Ir"}, "along_the_path": {"before": {"eV_against_the_top_on_the_structures_mesh": -0.86, "parting_C1–H2_Å": 1.1, "bonded": "O to 1 Al"}, "top": {"eV_against_the_top_on_the_structures_mesh": 0.0, "parting_C1–H2_Å": 1.43, "bonded": "C to 1 Ir; H to 1 Ir; O to 1 Al"}, "after": {"eV_against_the_top_on_the_structures_mesh": -0.72, "parting_C1–H2_Å": 2.35, "bonded": "C to 1 Ir; H to 1 Ir; O to 1 Al"}}, "at_the_top": {"bonds_to_the_slab_Å": {"C1–Ir(s)": [2.36], "H2–Ir(s)": [1.66], "O5–Al(s)": [2.11]}, "own_bonds_Å": {"C1–H3": 1.09, "C1–H4": 1.1, "C1–O5": 1.44, "O5–H6": 1.0}, "bader_charge_e": -0.16, "bader_charges_e": {"C1": 0.32, "H2": 0.01, "H3": 0.06, "H4": 0.06, "O5": -1.16, "H6": 0.55}, "work_function_eV": {"clean": 5.22, "with_it": 4.58}, "d_band_centre_of_the_bonded_atoms_when_clean_eV": -1.69, "largest_move_of_a_slab_atom_Å": 0.15, "wavenumbers_cm-1": "785i 121 154 174 265 387 540 611 832 914 1090 1221 1315 1418 2008 2938 3055 3209", "structure_Å": "C1 0.00 0.00 2.14; H2 -1.03 0.70 1.44; H3 1.02 0.36 2.27; H4 -0.57 0.32 3.03; O5 0.03 -1.44 2.10; H6 -0.91 -1.77 2.05; Ir(s) -0.44 0.61 -0.10; Al(s) 0.47 -1.91 0.10"}}, "notes": ["No barrier was sought between the gas and its adsorbed state."], "run_times": ["a search for a fragment's poses with the learned potential PET-MAD (70 atoms): 133 s on 16 vCPUs (AMD EPYC).", "a search for a step's saddles with the learned potential PET-MAD (70 atoms): 1,316 s on 16 vCPUs (Intel Xeon).", "rev-vdW-DF2 search for a saddle and its ends in our DFT code, with the learned potential PET-MAD choosing the steps (70 atoms): 481 s on 16 vCPUs (AMD EPYC).", "rev-vdW-DF2 relaxation of a slab in our DFT code (64 atoms): 18 s on 16 vCPUs (AMD EPYC).", "rev-vdW-DF2 single point on a slab in our DFT code, with a search for lower electronic states, 3 runs (64 to 70 atoms): 18 to 173 s each on 16 vCPUs (AMD EPYC).", "r²SCAN+rVV10 single point on a slab in our DFT code, with a search for lower electronic states, 2 runs (64 to 70 atoms): 67 to 305 s each on 16 vCPUs (AMD EPYC, Intel Xeon).", "optB88-vdW single point on a slab in our DFT code, with a search for lower electronic states, 2 runs (64 to 70 atoms): 24 to 45 s each on 16 vCPUs (AMD EPYC, Intel Xeon).", "RPBE single point on a slab in our DFT code, with a search for lower electronic states, 2 runs (64 to 70 atoms): 18 to 69 s each on 16 vCPUs (AMD EPYC, Intel Xeon).", "searches for saddles and their ends with a learned potential, and not DFT (70 atoms): 31 s on one shared H100.", "rev-vdW-DF2 force constants of an adsorbate by finite differences in our DFT code (70 atoms): 404 s on 16 vCPUs (AMD EPYC)."]}